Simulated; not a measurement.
{"material": "amorphous Mo₇₉Ge₂₁", "nominal_atomic_percent": {"Ge": 21, "Mo": 79}, "how_its_cells_were_made": "The learned potential PET-MAD-S 1.6 cooled 6 melts of about 100 atoms (starting temperature 2000 to 2300 K) at 16 to 18 K/ps, with its pressure corrected to DFT's, to 45% of their starting temperature, and then to 300 K in a few ps. VASP, in r²SCAN at one k-point, without spin, then relaxed each glass's atoms and volume at 0 K. So fast a quench leaves more disorder than a real glass has, and the composition may really crystallise or unmix.", "cell": "Number 2 of 6. One cell's values scatter about the glass's.", "atoms_in_the_cell": {"Ge": 21, "Mo": 79}, "structure": {"method": "A learned potential's quench, relaxed in r²SCAN by VASP.", "cubic_cell_side_angstrom": 11.655, "positions_angstrom": {"Ge": [[7.68, 10.9, 5.03], [4.98, 0.21, 3.46], [8.11, 3.71, 5.33], [5.04, 7.63, 6.66], [8.95, 2.89, 0.09], [7.71, 6.24, 9.82], [9.04, 10.55, 1.13], [0.31, 5.94, 5.13], [6.03, 2.49, 1.16], [1.93, 3.58, 0.55], [3.79, 6.77, 1.62], [4.08, 4.31, 4.43], [2.69, 5.33, 8.96], [1.74, 10.12, 7.77], [4.29, 11.14, 0.79], [10.39, 6.82, 11.57], [1.69, 7.58, 3.27], [4.76, 3.29, 9.04], [8.37, 11.29, 8.82], [11.4, 2.78, 8.87], [0.46, 10.16, 11.03]], "Mo": [[10.04, 0.14, 10.75], [0.94, 2.38, 2.52], [7.63, 4.15, 7.95], [6.78, 9.93, 2.56], [11.36, 8.71, 1.58], [10.35, 3.25, 6.62], [3.05, 10.05, 10.11], [2.83, 11.14, 5.4], [4.24, 6.88, 4.17], [6.78, 3.73, 10.56], [3.86, 9.43, 2.93], [1.86, 4.98, 3.09], [2.47, 0.16, 2.7], [2.75, 5.99, 6.24], [1.23, 3.52, 5.27], [10.17, 6.94, 8.76], [4.12, 4.45, 11.39], [10.83, 6.2, 2.74], [3.69, 2.61, 2.19], [5.7, 4.86, 2.27], [1.24, 6.42, 0.89], [11.5, 2.16, 11.35], [7.51, 0.69, 2.6], [6.3, 1.28, 8.76], [9.75, 4.57, 9.93], [0.82, 7.87, 9.91], [5.28, 5.77, 8.6], [9.49, 6.01, 6.14], [7.47, 0.72, 11.5], [3.12, 3.61, 7.07], [10.55, 3.78, 3.95], [7.71, 8.25, 4.9], [11.62, 10.54, 5.98], [1.23, 1.6, 7.0], [9.8, 10.49, 3.64], [2.26, 9.18, 0.95], [10.89, 9.84, 8.78], [5.29, 9.63, 5.0], [0.03, 11.42, 1.57], [9.3, 1.32, 4.67], [8.92, 8.11, 2.24], [6.07, 2.57, 3.95], [3.77, 0.99, 7.92], [2.96, 7.81, 8.27], [2.13, 0.73, 0.14], [5.05, 8.82, 0.34], [8.45, 8.85, 9.41], [6.8, 9.94, 7.31], [2.2, 2.79, 9.61], [10.45, 8.09, 4.54], [10.51, 0.55, 7.53], [0.95, 9.92, 3.65], [0.34, 7.78, 7.02], [1.08, 0.45, 9.4], [8.9, 2.12, 9.23], [0.62, 5.02, 10.43], [9.41, 9.13, 6.72], [9.97, 1.52, 2.06], [4.35, 10.1, 7.64], [0.37, 5.07, 7.65], [8.31, 5.49, 0.8], [6.32, 7.39, 2.55], [4.51, 1.51, 10.89], [7.54, 7.14, 7.4], [5.73, 10.81, 10.18], [10.96, 4.29, 1.15], [8.27, 3.52, 2.59], [7.87, 1.39, 6.72], [2.61, 8.66, 5.63], [5.64, 8.22, 9.38], [7.59, 8.37, 0.06], [8.3, 5.84, 3.68], [6.3, 5.64, 5.38], [5.45, 0.51, 6.01], [0.22, 0.93, 4.42], [3.23, 1.89, 4.86], [5.64, 3.13, 6.52], [3.34, 7.09, 10.75], [5.88, 6.27, 11.62]]}}, "density": {"method": "The volume that VASP's r²SCAN gave after the learned potential's quench.", "known_error": "Against 31 measured amorphous metals it was 3% high on average, and its root-mean-square error in a change was 9%.", "g_per_cm3": 9.55}, "resistivity": {"method": "Calculated by the Kubo–Greenwood formula, in r²SCAN without spin, by our plane-wave PAW DFT code, at 500 eV on a shifted 3×3×3 mesh. The formula's delta function is broadened to a half-width of 0.1 eV at 1/e of its height. The conductivity is averaged over the axes. The structure is VASP's relaxed one, with no thermal motion, so the temperature enters only by the Fermi function. Spin–orbit coupling, localisation beyond the cell, and a real sample's impurities, voids and surfaces are left out.", "known_error": "It narrowly missed our bar on 93 measured amorphous metals with under 40% of Mn, Fe and Co. It was about 10% low on average, and the root-mean-square error of the logarithm was 26% (32% among films), against 53% for one constant. By a split made afterwards, the 71 that are based on transition metals give 21% against 28%, with 83% of clearly different pairs in the right order, where our bar is 85%. All ten that measure over 300 µΩ cm came out at 0.4 to 0.7 of that. Only one of the 93 held nitrogen, and none was a boride or phosphide of an early transition metal.", "cautions": ["Some of these results are doubtful; see the notes after them."], "at_300_k_microohm_cm": 138.0, "at_other_broadenings_microohm_cm": {"0.05 eV": 139.0, "0.2 eV": 137.0, "0.4 eV": 128.0}, "notes_on_the_results": {"cautions": ["In this cell, the program found no broadening at which the conductivity is level at 300 K.", "Among the checked alloys that were calculated at 100 to 200 µΩ cm, one constant did as well as this method (22%), so a small difference from another such alloy may not be real."]}}, "density_of_states": {"method": "Our sums over the same levels, in r²SCAN without spin, by our plane-wave PAW DFT code, each broadened by exp(−x²/s²) with s = 0.15 eV, and counting both spins.", "known_error": "It wasn't checked against measurements. A measured Sommerfeld coefficient is larger than the bare one, by the electrons' coupling to vibrations and spins.", "at_the_fermi_level_per_ev_and_atom": 0.67}, "run_times": ["r²SCAN ground state and Kubo–Greenwood sums in our DFT code (100 atoms): 291 s on 16 vCPUs (AMD EPYC)."]}